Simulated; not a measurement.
{"material": "LaSe on GaN(000-1)", "family": "contacts to nitride semiconductors", "design": {"semiconductor": "GaN", "face": "(000-1)", "contact": "LaSe"}, "name": "LaSe on GaN(000-1)", "semiconductor": "GaN", "semiconductor_face": "(000-1)", "contact": "LaSe", "contact_structure": "relaxed from COD 1539378", "contact_space_group": "Fm-3m", "spin": "none, so any magnetic order is left out", "terminating_element": null, "segregated_element": null, "method": "Periodic cells of alternating semiconductor and contact, each with two interfaces and its own orientation of the contact, which takes the strain. The learned potential PET-MAD chose each cell's endings and arrangement. Our DFT code then relaxed all but the semiconductor's middle in r²SCAN (PAW, 480 eV). A barrier joins r²SCAN's Fermi level to the bulk's HSE06 band edges through the electrostatic potential in that middle, with spin–orbit coupling in the valence edge. It is the named face's, and the interface energy is the mean of that face's and the opposite one's. The interface energy is against the bulk semiconductor and the strained contact, whose strain energy is the learned potential's, at the chemical potentials given, which are in the middle of any range that is left free, and against the pure element for any added atoms. That with no reservoir has each cell at the potentials that favour it least, of those that the two crystals allow. A relaxation has settled once its forces are under 0.12 eV/Å and the next step promises under 0.03 eV, or once they are under 0.35 eV/Å and two steps have gained under 0.03 eV.", "check_against_measurements": {"summary": "This method failed its comparison with measurements on such contacts. Against published electron barriers of 13 contacts on GaN and AlN, it was 1.16 eV off (root mean square), though studies of n-type and p-type layers differ by more than that among themselves. Within one study, the difference between two contacts was 1.00 eV off, which is worse than the 0.42 eV of predicting none. AlGaN₂, BN, most compounds and interface energies are unchecked. That comparison came before the search was made to favour stoichiometric faces, and a rerun of most of its cases was still worse than predicting none. The calculated gaps of GaN and AlN are 3.15 and 5.61 eV, against a measured 3.43 (Liu et al., MRS Proceedings) and 6.02 (Physical Review B 82, 075208, 2010). So these values are this method's, and aren't known to be a real contact's.", "properties": {}}, "notes": ["with one cell, the barrier is that of the arrangement found, and another search could give a different one", "on this polar face the barrier is rough, as the potential's slope in the semiconductor's middle is followed in a straight line to the face", "every interface is clean and at 0 K; the search lets the outer 3 to 4 Å of each crystal mix, which for a reactive metal can take up most or all of the contact, as that may be only 11 Å thick", "the search is short and can miss the lowest arrangement, and the barriers have no image lowering or band bending", "the k-mesh is shifted to leave out the zone's centre, so states at a band's very edge aren't sampled; a negative barrier means that the Fermi level lies in the band, and its size is rough", "VASP supplied the band edges' small steps from the k-mesh to the true extrema, and the spin–orbit shift", "in choosing the cells, any more or less N than a stoichiometric face has was priced at whichever end of the semiconductor's range of chemical potentials favours it least", "the search could add or remove outer atoms, so the element that meets the contact needn't be the one that usually ends this face"], "electron_barrier_eV": 1.17, "hole_barrier_eV": 1.98, "hse06_band_gap_eV": 3.15, "interface_energy_J_per_m2": 1.03, "interface_energy_with_no_reservoir_J_per_m2": 2.17, "values_are": "means over the cells", "cells_without_a_result": 0, "barrier_standard_error_eV": 0.27, "barrier_standard_error_is": "from the 0.27 eV by which such a contact's cells usually scatter", "chemical_potentials_against_the_elements_eV": {"Ga": -0.65, "N": -0.65, "La": -2.26, "Se": -2.26}, "cells": [{"contact_face": "(111)", "contact_strains_percent": [-2.3, -2.3], "area_angstrom2": 61.6, "formula": "Ga56La19N59Se16", "electron_barrier_eV": 1.17, "hole_barrier_eV": 1.98, "interface_energy_J_per_m2": 1.03, "rough_electron_barrier_at_the_opposite_face_eV": 0.24, "depth_of_the_deepest_atom_whose_bonding_differs_from_the_bulks_angstrom": 5.2, "k_mesh": [4, 4, 1], "largest_force_eV_per_angstrom": 0.33, "relaxation_settled": true, "thickest_mixed_layer_angstrom": 0.0, "contact_atoms": 35, "contact_atoms_over_3.6_angstrom_from_the_semiconductors": 26, "structure_from_the_learned_potential": {"lattice_angstrom": [[6.377, 5.523, 0.0], [-7.971, 2.761, 0.0], [0.372, -3.232, 38.431]], "species": ["Se", "Se", "Se", "Se", "La", "La", "La", "La", "N", "N", "N", "Ga", "Ga", "Ga", "N", "N", "N", "N", "Ga", "Ga", "Ga", "N", "N", "N", "Ga", "Ga", "Ga", "Ga", "Ga", "Ga", "Ga", "Ga", "N", "N", "N", "N", "N", "N", "N", "Ga", "Ga", "Ga", "Ga", "Ga", "Ga", "Ga", "N", "N", "N", "N", "N", "N", "N", "Ga", "Ga", "Ga", "Ga", "Ga", "Ga", "Ga", "N", "N", "N", "N", "N", "N", "N", "Ga", "Ga", "Ga", "Ga", "Ga", "Ga", "Ga", "N", "N", "N", "N", "N", "N", "N", "Ga", "Ga", "Ga", "Ga", "Ga", "Ga", "Ga", "N", "N", "N", "N", "N", "N", "N", "Ga", "Ga", "Ga", "Ga", "Ga", "Ga", "Ga", "N", "N", "N", "N", "N", "N", "N", "Ga", "Ga", "Ga", "Ga", "Ga", "Ga", "Ga", "N", "N", "N", "N", "N", "N", "N", "La", "La", "La", "Se", "Se", "Se", "Se", "La", "La", "La", "La", "Se", "Se", "Se", "Se", "La", "La", "La", "La", "Se", "Se", "Se", "Se", "La", "La", "La", "La"], "cartesian_positions_angstrom": [[-3.532, 3.298, -13.022], [0.412, 2.059, -13.018], [3.538, 4.755, -13.02], [-0.363, 6.079, -13.016], [-0.431, -0.248, -11.071], [-1.285, 3.9, -10.798], [-4.441, 1.172, -10.759], [-5.043, 5.07, -11.0], [-5.961, 2.856, -10.429], [-2.732, 5.787, -10.296], [-2.058, 1.458, -10.164], [-1.883, 6.175, -8.555], [-6.368, 3.387, -8.608], [-1.776, 0.914, -8.322], [-0.094, -0.166, -7.881], [-0.047, 5.238, -9.041], [1.631, 2.616, -9.02], [3.051, 5.436, -7.546], [0.237, 3.537, -7.935], [1.134, 6.08, -7.617], [2.887, 3.48, -7.727], [-4.896, 2.586, -7.531], [-1.526, 2.72, -7.476], [-3.314, 5.401, -7.427], [-3.251, 3.522, -7.732], [-4.849, 2.755, -5.482], [-3.173, 5.528, -5.455], [-1.557, 2.737, -5.464], [0.036, 5.513, -5.522], [0.001, -0.038, -5.681], [1.558, 2.829, -5.577], [3.201, 5.531, -5.517], [-6.431, 3.702, -4.956], [3.195, 3.691, -4.865], [-3.202, 3.656, -4.918], [-1.575, 6.452, -4.917], [-1.557, 0.884, -4.94], [-0.025, 3.694, -4.82], [1.641, 6.467, -4.827], [-6.377, 3.682, -2.917], [3.188, 3.682, -2.917], [-3.188, 3.682, -2.917], [-1.594, 6.443, -2.917], [-1.594, 0.92, -2.917], [0.0, 3.682, -2.917], [1.594, 6.443, -2.917], [-4.783, 2.761, -2.277], [-3.188, 5.522, -2.277], [-1.594, 2.761, -2.277], [0.0, 5.522, -2.277], [0.0, 0.0, -2.277], [1.594, 2.761, -2.277], [3.188, 5.522, -2.277], [-4.783, 2.761, -0.32], [-3.188, 5.522, -0.32], [-1.594, 2.761, -0.32], [0.0, 5.522, -0.32], [0.0, 0.0, -0.32], [1.594, 2.761, -0.32], [3.188, 5.522, -0.32], [-6.377, 3.682, 0.32], [3.188, 3.682, 0.32], [-3.188, 3.682, 0.32], [-1.594, 6.443, 0.32], [-1.594, 0.92, 0.32], [0.0, 3.682, 0.32], [1.594, 6.443, 0.32], [-6.377, 3.682, 2.277], [3.188, 3.682, 2.277], [-3.188, 3.682, 2.277], [-1.594, 6.443, 2.277], [-1.594, 0.92, 2.277], [0.0, 3.682, 2.277], [1.594, 6.443, 2.277], [-4.783, 2.761, 2.917], [-3.188, 5.522, 2.917], [-1.594, 2.761, 2.917], [0.0, 5.522, 2.917], [0.0, 0.0, 2.917], [1.594, 2.761, 2.917], [3.188, 5.522, 2.917], [-4.789, 2.766, 4.869], [-3.191, 5.526, 4.867], [-1.594, 2.762, 4.866], [0.002, 5.527, 4.866], [0.007, 0.009, 4.868], [1.599, 2.757, 4.868], [3.189, 5.523, 4.863], [-6.377, 3.685, 5.537], [3.187, 3.686, 5.516], [-3.189, 3.681, 5.503], [-1.598, 6.449, 5.499], [-1.596, 0.919, 5.507], [0.004, 3.683, 5.497], [1.598, 6.445, 5.508], [0.032, 3.681, 7.434], [-1.613, 6.469, 7.437], [-3.203, 3.663, 7.444], [-1.589, 0.902, 7.449], [1.609, 6.464, 7.452], [3.168, 3.688, 7.464], [-6.375, 3.69, 7.513], [-0.009, 5.538, 8.043], [-1.574, 2.758, 8.054], [-3.199, 5.512, 8.071], [-4.772, 2.752, 8.13], [3.189, 5.529, 8.13], [6.359, 5.522, 8.13], [1.598, 2.784, 8.146], [-0.066, 5.586, 9.929], [-1.499, 2.775, 9.943], [-3.217, 5.436, 9.971], [3.185, 5.539, 10.065], [0.041, 0.062, 10.107], [-4.839, 2.766, 10.118], [1.623, 2.727, 10.146], [-6.372, 3.689, 10.678], [-3.136, 3.635, 10.712], [-1.64, 6.423, 10.731], [-0.006, 3.754, 10.751], [1.577, 6.418, 10.81], [3.221, 3.709, 10.844], [-1.615, 0.934, 10.869], [-3.061, 6.833, 12.538], [0.876, 4.973, 12.582], [-2.548, 2.427, 12.607], [3.169, 5.652, 14.558], [-3.96, 4.365, 14.546], [-0.726, 6.957, 14.563], [-0.092, 2.839, 14.581], [-1.605, 4.723, 16.428], [2.361, 3.32, 16.381], [-4.793, 2.005, 16.381], [-0.778, 0.556, 16.394], [0.808, 5.199, 18.168], [-3.218, 6.566, 18.179], [-2.395, 2.403, 18.173], [-6.385, 3.805, 18.184], [-3.99, 4.257, 19.995], [-0.01, 2.887, 19.991], [-0.807, 7.019, 19.992], [3.178, 5.646, 20.001], [-1.596, 4.716, 21.81], [2.38, 3.353, 21.807], [-4.795, 1.958, 21.815], [-0.81, 0.586, 21.807], [-6.392, 3.816, 23.566], [-2.404, 2.423, 23.576], [-3.189, 6.555, 23.565], [0.781, 5.183, 23.585]]}, "structure_relaxed_in_r2scan": {"lattice_angstrom": [[6.377, 5.523, 0.0], [-7.971, 2.761, 0.0], [0.573, -3.512, 38.305]], "species": ["Se", "Se", "Se", "Se", "La", "La", "La", "La", "N", "N", "N", "Ga", "Ga", "Ga", "N", "N", "N", "N", "Ga", "Ga", "Ga", "N", "N", "N", "Ga", "Ga", "Ga", "Ga", "Ga", "Ga", "Ga", "Ga", "N", "N", "N", "N", "N", "N", "N", "Ga", "Ga", "Ga", "Ga", "Ga", "Ga", "Ga", "N", "N", "N", "N", "N", "N", "N", "Ga", "Ga", "Ga", "Ga", "Ga", "Ga", "Ga", "N", "N", "N", "N", "N", "N", "N", "Ga", "Ga", "Ga", "Ga", "Ga", "Ga", "Ga", "N", "N", "N", "N", "N", "N", "N", "Ga", "Ga", "Ga", "Ga", "Ga", "Ga", "Ga", "N", "N", "N", "N", "N", "N", "N", "Ga", "Ga", "Ga", "Ga", "Ga", "Ga", "Ga", "N", "N", "N", "N", "N", "N", "N", "Ga", "Ga", "Ga", "Ga", "Ga", "Ga", "Ga", "N", "N", "N", "N", "N", "N", "N", "La", "La", "La", "Se", "Se", "Se", "Se", "La", "La", "La", "La", "Se", "Se", "Se", "Se", "La", "La", "La", "La", "Se", "Se", "Se", "Se", "La", "La", "La", "La"], "cartesian_positions_angstrom": [[-3.731, 3.617, -12.873], [0.253, 2.364, -12.906], [3.345, 5.063, -12.931], [-0.515, 6.367, -12.845], [-0.619, 0.038, -11.017], [-1.491, 3.903, -10.775], [-4.612, 1.705, -10.523], [-5.187, 5.356, -10.957], [-6.25, 3.384, -10.172], [-3.483, 6.635, -9.766], [-1.978, 1.69, -10.1], [-1.944, 6.458, -8.426], [-6.461, 3.648, -8.273], [-1.772, 1.146, -8.238], [-0.157, 0.032, -7.653], [-0.195, 5.521, -9.077], [1.605, 2.844, -7.648], [3.049, 5.622, -7.509], [-0.031, 3.941, -7.815], [1.15, 6.242, -7.6], [3.352, 3.792, -8.088], [-4.947, 2.651, -7.472], [-1.617, 2.925, -7.433], [-3.21, 5.477, -7.322], [-3.348, 3.719, -8.271], [-4.8, 2.774, -5.509], [-3.166, 5.512, -5.449], [-1.621, 2.773, -5.496], [0.028, 5.509, -5.479], [-0.027, -0.009, -5.631], [1.615, 2.753, -5.561], [3.193, 5.539, -5.51], [-6.41, 3.688, -4.927], [3.179, 3.69, -4.887], [-3.209, 3.672, -4.846], [-1.567, 6.46, -4.88], [-1.587, 0.918, -4.903], [0.013, 3.652, -4.87], [1.624, 6.466, -4.831], [-6.377, 3.682, -2.917], [3.188, 3.682, -2.917], [-3.188, 3.682, -2.917], [-1.594, 6.443, -2.917], [-1.594, 0.92, -2.917], [0.0, 3.682, -2.917], [1.594, 6.443, -2.917], [-4.783, 2.761, -2.277], [-3.188, 5.522, -2.277], [-1.594, 2.761, -2.277], [0.0, 5.522, -2.277], [0.0, 0.0, -2.277], [1.594, 2.761, -2.277], [3.188, 5.522, -2.277], [-4.783, 2.761, -0.32], [-3.188, 5.522, -0.32], [-1.594, 2.761, -0.32], [0.0, 5.522, -0.32], [0.0, 0.0, -0.32], [1.594, 2.761, -0.32], [3.188, 5.522, -0.32], [-6.377, 3.682, 0.32], [3.188, 3.682, 0.32], [-3.188, 3.682, 0.32], [-1.594, 6.443, 0.32], [-1.594, 0.92, 0.32], [0.0, 3.682, 0.32], [1.594, 6.443, 0.32], [-6.377, 3.682, 2.277], [3.188, 3.682, 2.277], [-3.188, 3.682, 2.277], [-1.594, 6.443, 2.277], [-1.594, 0.92, 2.277], [0.0, 3.682, 2.277], [1.594, 6.443, 2.277], [-4.783, 2.761, 2.917], [-3.188, 5.522, 2.917], [-1.594, 2.761, 2.917], [0.0, 5.522, 2.917], [0.0, 0.0, 2.917], [1.594, 2.761, 2.917], [3.188, 5.522, 2.917], [-4.79, 2.764, 4.879], [-3.192, 5.522, 4.874], [-1.594, 2.758, 4.872], [0.002, 5.524, 4.873], [0.007, 0.007, 4.877], [1.599, 2.752, 4.878], [3.189, 5.52, 4.871], [-6.377, 3.682, 5.537], [3.188, 3.683, 5.51], [-3.188, 3.679, 5.497], [-1.597, 6.446, 5.492], [-1.595, 0.917, 5.501], [0.004, 3.68, 5.49], [1.598, 6.442, 5.501], [0.032, 3.675, 7.438], [-1.612, 6.466, 7.441], [-3.201, 3.659, 7.449], [-1.587, 0.897, 7.456], [1.609, 6.46, 7.458], [3.168, 3.682, 7.473], [-6.376, 3.687, 7.533], [-0.009, 5.533, 8.03], [-1.573, 2.754, 8.045], [-3.194, 5.508, 8.06], [-4.769, 2.749, 8.118], [3.19, 5.525, 8.11], [6.359, 5.514, 8.125], [1.596, 2.782, 8.138], [-0.064, 5.569, 9.929], [-1.502, 2.768, 9.949], [-3.205, 5.436, 9.976], [3.183, 5.533, 10.072], [0.033, 0.042, 10.135], [-4.827, 2.762, 10.134], [1.613, 2.736, 10.175], [-6.373, 3.685, 10.662], [-3.133, 3.633, 10.698], [-1.632, 6.412, 10.737], [-0.01, 3.751, 10.744], [1.566, 6.41, 10.762], [3.232, 3.695, 10.789], [-1.615, 0.936, 10.828], [-3.122, 6.784, 12.575], [0.782, 5.082, 12.632], [-2.489, 2.446, 12.639], [3.138, 5.677, 14.508], [-3.998, 4.377, 14.489], [-0.763, 7.014, 14.528], [-0.082, 2.858, 14.536], [-1.621, 4.75, 16.351], [2.346, 3.357, 16.341], [-4.802, 2.027, 16.341], [-0.803, 0.583, 16.367], [0.784, 5.224, 18.133], [-3.22, 6.577, 18.155], [-2.405, 2.45, 18.146], [-6.398, 3.832, 18.158], [-3.995, 4.28, 19.963], [-0.012, 2.91, 19.971], [-0.808, 7.055, 19.964], [3.176, 5.677, 19.971], [-1.594, 4.748, 21.768], [2.401, 3.374, 21.764], [-4.776, 1.994, 21.792], [-0.813, 0.615, 21.774], [-6.392, 3.852, 23.533], [-2.368, 2.456, 23.57], [-3.168, 6.603, 23.547], [0.792, 5.205, 23.561]]}}], "notes_on_the_results": {"notes": ["the search could add or remove atoms at the chemical potentials given, as if from a reservoir, and the interface energy includes what that gained; had the two crystals been their only source, with pure elements left over, the same cells would give 2.17 J/m², or less if those elements reacted in turn"]}, "run_times": ["structure search with the learned potential PET-MAD (150 atoms): 829 s on 16 vCPUs (AMD EPYC).", "r²SCAN relaxation in our DFT code (150 atoms): 292 s on 16 vCPUs (AMD EPYC).", "r²SCAN single point in our DFT code (150 atoms): 854 s on 16 vCPUs (AMD EPYC)."]}